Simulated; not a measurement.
{"formula": "Ca2Ge", "space_group": "Pnma", "property": "an insulator's quasiparticle gap, as photoemission measures it", "method": {"name": "G₀W₀, starting from the crystal as relaxed in r²SCAN", "program": "dft", "settings": {"start": "PBE"}, "as_run": ["G₀W₀ from PBE, by the DFT code, on the structure that r²SCAN relaxed in the DFT code, with the screening's full dependence on frequency and without spin–orbit coupling or phonons."], "by_quantity": ["band gap, least direct gap: G₀W₀ from PBE"], "in_general": "One step of many-body perturbation theory corrects a starting functional's band edges for screened exchange and correlation. Excitons, phonons and spin–orbit coupling, which usually lower absorption edges, are left out. Started from r²SCAN it averaged 0.1 eV above 24 simple solids' measured gaps, and started from HSE06 0.3, scattering by 0.2. From r²SCAN, shallow filled d levels left gaps too narrow, by 1.4 eV in CuCl and 0.5 in ZnO, probably partly because our basis is incomplete. The DFT code calculates the quasiparticle levels. Our own scripts extrapolate them in plane waves and k-points, interpolate the corrections onto the crystal's denser bands, and for heavy atoms may estimate spin–orbit coupling from its effect in r²SCAN.", "caveats": ["One step of GW depends on its start. From PBE it usually leaves gaps too narrow, most with shallow filled d levels, or where it more than doubles PBE's gap.", "This is the usual orthorhombic Ca₂Ge. A hexagonal structure has also been reported, whose bonds are implausible."]}, "notes": ["G₀W₀ from PBE, by the DFT code, on the structure that r²SCAN relaxed in the DFT code, with the screening's full dependence on frequency and without spin–orbit coupling or phonons."], "structure": {"cell": {"a": 7.654, "b": 4.832, "c": 9.015}, "sites": [["Ca", "4c", 0.0188, 0.25, 0.1768], ["Ca", "4c", 0.1531, 0.25, 0.5757], ["Ge", "4c", 0.2536, 0.25, 0.8966]], "relaxed_in": "r²SCAN", "starting_structure": "a calculated one from the Materials Project"}, "values": {"band_gap_by_G₀W₀_from_PBE_in_eV": 0.85, "least_direct_gap_by_G₀W₀_from_PBE_in_eV": 0.85, "excess_of_the_least_direct_gap_over_the_band_gap_by_G₀W₀_from_PBE_in_eV": 0}, "notes_on_the_results": {"notes": ["Band gap by G₀W₀: 0.85 eV, direct, at Γ.", "In PBE, G₀W₀'s two edge states lie 0.33 eV apart. With bare exact exchange in place of PBE's exchange and correlation they would lie 4.7 eV apart, so screening takes back 3.9 eV. The quasiparticles' weights Z are 0.71 at the top and 0.72 at the bottom.", "Convergence: 54 k-points, with the screening and the empty bands cut off at 100 eV, give an unconverged 0.78 eV. Extrapolating the mesh, from 24 and 54 points, changes that by +0.02 eV. Extrapolating the basis, by runs with harder PAW files and cutoffs of up to 260 eV on a coarser mesh, and by a remainder that is fitted to higher cutoffs in small cells, changes it by +0.05 eV. The numerical error is about ±0.06 eV, mostly from the basis.", "Spin–orbit coupling changes r²SCAN's gap by under 0.02 eV."], "on_the_method": {"caveats": ["The numerical error is about ±0.06 eV, mostly from the basis."], "uncertainty_of_the_calculation": {"band gap": "0.06 eV"}}}, "run_times": {"this_calculation": ["G₀W₀@PBE quasiparticle energies with their ground state, 2 runs (12 atoms): 4.3 min (24 k-points, 825 bands, 100 eV screening cutoff) and 13 min (2 k-points, 3,242 bands, 260 eV screening cutoff) on 16 vCPUs.", "G₀W₀@PBE quasiparticle energies with their ground state (12 atoms, 54 k-points, 825 bands, 100 eV screening cutoff): 15 min on 60 vCPUs (AMD EPYC).", "G₀W₀@PBE quasiparticle energies with their ground state, 3 runs (12 atoms, 2 k-points): from 75 s (825 bands, 100 eV screening cutoff) to 16 min (1,673 bands, 165 eV screening cutoff) on 4 vCPUs (Intel Xeon), summing to 19 min.", "r²SCAN single point with band energies (12 atoms, 72 k-points, bands at 18 k-points): 12 s on 4 vCPUs (Intel Xeon).", "r²SCAN+SOC single point with band energies (12 atoms, 54 k-points, with a search for the band edges over many further k-points): 36 s on 16 vCPUs (AMD EPYC).", "Together these used 21 vCPU-hours."]}}